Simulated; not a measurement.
{"reaction": "ZnMe(SiH3) → ZnMe + SiH3", "what": "Loss of SiH3 from methyl(silyl)zinc as a radical, in the gas", "ligands": {"Me": "methyl", "SiH3": "silyl"}, "about": "Each species is calculated as one uncharged molecule in vacuum, in its lowest form found, whatever its form in a real solid, liquid or vapour. Molecules are chosen to fill series, and some have never been made.", "series": ["Loss of SiH3 from MMe(SiH3) as a radical, in the gas", "Loss of X from ZnMeX as a radical, in the gas", "Loss of SiH3 from Zn(SiH3)Z as a radical, in the gas"], "method": {"program": "The DFT code, in Gaussian basis sets, with all electrons and scalar relativity (X2C).", "structures": "Shapes, conformers and spins were searched with the learned potential OrbMol-v2. The lowest few of each spin were then relaxed in PBE0-D3(BJ), which also gave the harmonic vibrations. That used x2c-TZVPPall on C and H, and the energies' basis on other atoms.", "energies": "Single points on those structures, each with a search for lower electronic states, in x2c-TZVPPall (quadruple zeta from K on) with added diffuse functions, and with no counterpoise correction. Open shells are unrestricted, and so is a singlet where that lowers it. Each species has the spin that is lowest in ωB97M-V, which is the main method. ωB97M(2) is a double hybrid.", "CCSD(T)": "On restricted Hartree–Fock orbitals, in x2c-TZVPPall, plus MP2's change on going to x2c-QZVPPall with added diffuse functions. Hf to Hg instead have cc-pwCVTZ-PP and cc-pwCVQZ-PP, with core potentials. The valence is correlated, with any shells just under it, and the rest is frozen. It isn't extrapolated to a complete basis.", "thermal_terms": "An ideal gas at 1 bar, of rigid rotors with PBE0-D3(BJ)'s unscaled harmonic vibrations. The entropy of modes under about 100 cm⁻¹ is damped by Grimme's formula. Only one conformer counts, so entropies and free energies of floppy molecules are rough. All the methods share these terms, and the spin–orbit shift.", "charges_and_bond_orders": "Intrinsic charges and spin populations come from the DFT code's own form of intrinsic atomic orbitals, and bond orders are Wiberg–Mayer indices in similar orbitals.", "spin_orbit_coupling": "Only degenerate radicals' first-order lowering is counted, from their PBE0 orbitals, or for a free atom from the DFT code's built-in PBE atom."}, "check_against_measurements": "On 36 measured main-group bond enthalpies (nearly all to H, halogens or alkyls, and none of them to Ga or In), ωB97M-V is off by a mean of 10 kJ/mol (3.1%), and passes the marks that were set beforehand. Its changes between like molecules are 18% off, and 40 of the 40 clear ones have the right sign. The other methods' mean errors are PBE0-D3(BJ) 4.7% on 39, r²SCAN-D4 5.4% on 39, ωB97M(2) 3.3%, CCSD(T) 3.3% on 38. Cases that the two ωB97M functionals were probably fitted to don't count for those.", "check_of_the_search": "Of 139 random reactions that were searched again, with 2.5 times the effort and other random starts, 0 of 263 species and 2 of 32 saddles came out over 4 kJ/mol lower. The largest fall in a barrier was 41 kJ/mol (13%). The reaction enthalpies moved by a mean of 0.1 kJ/mol (0.04%). That leaves out 1 whose repeat hadn't ended.", "products_less_reactants": {"enthalpy_at_298_K_kJ_per_mol": {"ωB97M-V": 294.0, "PBE0-D3(BJ)": 280.0, "r²SCAN-D4": 273.7, "ωB97M(2)": 293.3, "CCSD(T)": 296.2}, "agreement": "The 5 values agree on its sign. They span 23 kJ/mol, or 8% of ωB97M-V's.", "its_parts_kJ_per_mol": {"ωB97M-V electronic energy": 302.5, "spin–orbit shift": 0.0, "PBE0-D3(BJ) zero-point energy": -10.2, "heating to 298 K": 1.6}, "PBE0-D3(BJ)_entropy_at_298_K_J_per_mol_K": 141, "ωB97M-V_Gibbs_energy_at_1_bar_kJ_per_mol": {"298 K": 252, "500 K": 222, "700 K": 193}, "D3(BJ)_dispersion's_part_of_PBE0's_value_kJ_per_mol": 4.3}, "the_broken_bond_in_PBE0-D3(BJ)": {"ligand": "SiH3", "distances_Å": {"Zn–Si": 2.356}, "bond_order": 0.63, "relaxed_force_constant_N_per_m": 134, "ligand's_intrinsic_charge_e": -0.48, "ligand's_Bader_charge_e": -0.15, "electronic_energy_to_part_the_unrelaxed_fragments_kJ_per_mol": 294, "their_relaxation_afterwards_kJ_per_mol": {"the rest": -3, "the ligand": -4}}, "ceilings_on_the_rate": {"method": "A rough ceiling, as no path was searched: the equilibrium constant, times the rate at which the two products would rejoin if every collision of hard spheres 5 Å across did so, and at most kT/h. A barrier to rejoining, a change of spin or the need to line up makes the real rate lower, perhaps by powers of ten. It's the forward rate alone, in the high-pressure limit, so a small molecule at a reactor's pressure can be far slower, and a surface far faster. The rates aren't checked against measurements, and an error of 10 kJ/mol changes one 8-fold at 300 °C. The methods share their entropies, whose error can be tenfold too, and isn't in the spread.", "200 °C": {"log10_of_the_rate_per_s": {"ωB97M-V": -15.0, "PBE0-D3(BJ)": -13.5, "r²SCAN-D4": -12.8, "ωB97M(2)": -15.0, "CCSD(T)": -15.3}, "spread_across_methods_in_powers_of_ten": 2.5, "in_ωB97M-V": {"set_by": "the products' parting", "ΔH_kJ_per_mol": 292, "log10_of_the_prefactor_of_exp(−ΔH/RT)_per_s": 17.2}}, "300 °C": {"log10_of_the_rate_per_s": {"ωB97M-V": -9.4, "PBE0-D3(BJ)": -8.1, "r²SCAN-D4": -7.5, "ωB97M(2)": -9.3, "CCSD(T)": -9.6}, "spread_across_methods_in_powers_of_ten": 2.1, "in_ωB97M-V": {"set_by": "the products' parting", "ΔH_kJ_per_mol": 291, "log10_of_the_prefactor_of_exp(−ΔH/RT)_per_s": 17.1}}, "400 °C": {"log10_of_the_rate_per_s": {"ωB97M-V": -5.4, "PBE0-D3(BJ)": -4.3, "r²SCAN-D4": -3.9, "ωB97M(2)": -5.4, "CCSD(T)": -5.6}, "spread_across_methods_in_powers_of_ten": 1.7, "in_ωB97M-V": {"set_by": "the products' parting", "ΔH_kJ_per_mol": 290, "log10_of_the_prefactor_of_exp(−ΔH/RT)_per_s": 17.1}}}, "species": [{"species": "ZnMe(SiH3)", "name": "methyl(silyl)zinc", "formula": "CH6SiZn", "spin": "singlet", "starts_relaxed": {"by the learned potential": 16, "by DFT, until clearly higher": 1}, "in_PBE0-D3(BJ)": {"bonds_to_the_centre": [{"ligand": "Me", "count": 1, "distances_Å": {"Zn–C": 1.936}, "bond_order": 0.52, "relaxed_force_constant_N_per_m": 222, "ligand's_intrinsic_charge_e": -0.59}, {"ligand": "SiH3", "count": 1, "distances_Å": {"Zn–Si": 2.356}, "bond_order": 0.63, "relaxed_force_constant_N_per_m": 134, "ligand's_intrinsic_charge_e": -0.48}], "angles_degrees": {"C–Zn–Si": [180]}, "centre's_charge_e": {"intrinsic": 1.07, "Bader": 0.55}, "dipole_moment_D": 0.94, "highest_filled_level_eV": -7.03, "orbital_gap_eV": 6.23, "zero_point_energy_kJ_per_mol": 155.2, "entropy_at_298_K_J_per_mol_K": 330, "strongest_harmonic_infrared_bands_[cm⁻¹,km/mol]": [[568, 47], [661, 29], [860, 241], [941, 77], [2186, 285]], "atoms_Å": "Zn 0.000 0.000 0.000; C 0.556 0.677 1.726; H -0.308 0.877 2.365; H 1.195 -0.044 2.242; H 1.118 1.608 1.621; Si -0.678 -0.828 -2.098; H -1.962 -1.584 -2.017; H -0.888 0.264 -3.093; H 0.328 -1.757 -2.689"}}, {"species": "ZnMe", "name": "methylzinc", "formula": "CH3Zn", "spin": "doublet", "⟨S²⟩_in_ωB97M-V": 0.756, "starts_relaxed": {"by the learned potential": 16, "by DFT, until clearly higher": 3}, "in_PBE0-D3(BJ)": {"bonds_to_the_centre": [{"ligand": "Me", "count": 1, "distances_Å": {"Zn–C": 2.005}, "bond_order": 0.64, "relaxed_force_constant_N_per_m": 138, "ligand's_intrinsic_charge_e": -0.57}], "centre's_charge_e": {"intrinsic": 0.57, "Bader": 0.32}, "centre's_intrinsic_spin_population": 0.57, "dipole_moment_D": 0.25, "highest_filled_level_eV": -5.12, "orbital_gap_eV": 2.98, "zero_point_energy_kJ_per_mol": 89.6, "entropy_at_298_K_J_per_mol_K": 254, "strongest_harmonic_infrared_bands_[cm⁻¹,km/mol]": [[452, 9], [1099, 5], [1432, 8], [3048, 14], [3156, 14]], "atoms_Å": "Zn 0.000 0.000 0.000; C -0.576 1.167 -1.526; H -1.552 1.592 -1.293; H -0.636 0.559 -2.429; H 0.159 1.962 -1.656"}}, {"species": "SiH3", "name": "silyl radical", "formula": "H3Si", "smiles": "[SiH3]", "spin": "doublet", "⟨S²⟩_in_ωB97M-V": 0.751}], "run_times": ["search over shapes, conformers and spins, with the learned potential OrbMol-v2, 3 runs (4 to 9 atoms): 11 to 21 s each on 4 vCPUs (AMD EPYC).", "PBE0-D3(BJ) relaxations and vibrations, in the DFT code, 3 runs (4 to 9 atoms): 9 to 94 s each on 4 vCPUs (AMD EPYC).", "single points in four functionals, with PBE0's charges and bond orders, in the DFT code, 3 runs (4 to 9 atoms): 11 to 70 s each on 4 vCPUs (AMD EPYC).", "CCSD(T) in a triple-zeta basis, and MP2 in a quadruple-zeta one, in the DFT code (9 atoms): 35 s on 8 vCPUs (AMD EPYC).", "CCSD(T) in a triple-zeta basis, and MP2 in a quadruple-zeta one, in the DFT code, 2 runs (4 to 5 atoms): 4 to 20 s each on 4 vCPUs (AMD EPYC).", "PBE0-D3(BJ) single points of the two unrelaxed fragments, in the DFT code (5 atoms): 7 s on 4 vCPUs (AMD EPYC)."]}